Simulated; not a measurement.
{"formula": "LaPd2Au10", "space_group": "Fmmm", "property": "relaxed structure and formation energy", "method": {"name": "r²SCAN", "program": "dft", "known_error": "On alloys and other crystals with few anions or none in our tests, it missed measured formation enthalpies by 0.05 eV per atom and volumes by 1.5% on average. Its competing phases and elements may have used any of our builds. Put on one zero, their energies agreed within 0.13 meV per atom in nine of ten, but about one magnetic run in fifty ended in another state."}, "notes": ["A learned potential took the relaxation's first steps, and DFT finished it. No distortion of lower symmetry was looked for, except any that an order of spins or orbitals brings, so the crystal may be unstable against one.", "The values with spin–orbit coupling rest on a further run, with no atom moved. All the others leave it out.", "The hull is built from a list of measured and predicted phases of these elements, in the same method. Most of those were relaxed by a learned potential and then loosely by DFT, which in a few left the potential's cell as it was.", "In our tests the cohesive energies of 22 transition metals missed by 0.4 eV per atom on average, and a compound carries its elements' errors in proportion.", "The states at the Fermi level are averaged over about 0.1 eV.", "A label such as Au1 counts that element's sites, in the structure's order.", "The formation energy is relative to double hcp La, fcc Pd (ferromagnetic in r²SCAN, unlike the real metal; the moments lower that metal by about 10 meV per Pd atom) and fcc Au.", "Our list of phases has no other structure of this formula, so none was compared."], "values": {"formation_energy_eV_per_atom": -0.302, "energy_above_hull_meV_per_atom": 19, "cohesive_energy_eV_per_atom": 3.87, "band_gap_eV": 0.0, "states_at_fermi_level_per_eV_per_atom": 0.33, "unenhanced_sommerfeld_coefficient_mJ_per_K2_per_mol_of_atoms": 0.77, "density_g_per_cm3": 15.71, "volume_Å3_per_atom": 18.87, "magnetic_order": "none", "formation_energy_with_spin_orbit_eV_per_atom": -0.302, "band_gap_with_spin_orbit_eV": 0.0, "states_at_fermi_level_with_spin_orbit_per_eV_per_atom": 0.34, "dimensions_of_bonding": 3, "is_polar": false, "nearest_neighbours_Å": {"Pd–Au": 2.71, "Au–Au": 2.78, "La–Au": 3.2}, "neighbours": {"La": "16 Au (4 at 3.20, 8 at 3.46 and 4 at 3.65 Å) and 4 Pd at 3.52 Å", "Pd": "8 Au (4 at 2.71 and 4 at 2.83 Å), 2 Pd at 2.82 Å and 2 La at 3.52 Å [icosahedron]", "Au1": "10 Au (4 at 2.78, 2 at 2.82 and 4 at 2.90 Å) and 2 La at 3.65 Å [icosahedron]", "Au2": "2 Pd at 2.71 Å, 8 Au at 2.78 to 3.17 Å and 2 La at 3.46 Å [distorted icosahedron]", "Au3": "2 Pd at 2.83 Å, 9 Au at 2.90 to 3.41 Å and 1 La at 3.20 Å"}, "lowest_mixture_of_other_formulas": [{"formula": "PdAu8", "space_group": "I4/mmm", "share_of_atoms": 0.51, "formation_energy_eV_per_atom": -0.044, "structure_is_from": "OQMD"}, {"formula": "LaPd2Au3", "space_group": "Imm2", "share_of_atoms": 0.291, "formation_energy_eV_per_atom": -0.694, "structure_is_by_analogy": true}, {"formula": "LaAu6", "space_group": "C2/c", "share_of_atoms": 0.198, "formation_energy_eV_per_atom": -0.484, "structure_is_by_analogy": true}], "energy_above_that_mixture_meV_per_atom": 19}, "structure": {"cell": {"a": 5.635, "b": 12.921, "c": 13.48}, "sites": [["La", "4a", 0, 0, 0], ["Pd", "8e", 0.25, 0.25, 0], ["Au", "8d", 0.25, 0, 0.25], ["Au", "16m", 0, 0.109, 0.3935], ["Au", "16m", 0, 0.1759, 0.1674]], "relaxed_in": "r²SCAN", "before_relaxation": {"source": "a calculated one from the Alexandria database", "space_group": "Fmmm", "cell": {"a": 5.644, "b": 13.118, "c": 13.607}, "sites": [["La", "4a", 0, 0, 0], ["Pd", "8e", 0.25, 0.25, 0], ["Au", "8d", 0.25, 0, 0.25], ["Au", "16m", 0, 0.1086, 0.3939], ["Au", "16m", 0, 0.176, 0.1678]]}}, "notes_on_the_results": {"notes": ["The relaxed crystal is itself among the listed phases, one from Alexandria.", "No lower state came from starting with parallel or opposed spins."]}, "run_times": {"relaxation_and_ground_state": ["The learned potential PET-MAD, first guess at the structure, which DFT may not use (13 atoms): 29 s on 4 vCPUs (AMD EPYC).", "r²SCAN single point, 3 runs (13 atoms): from 20 s (192 k-points, light settings) to 23 s (45 k-points, spin-polarised) on 4 vCPUs (Intel Xeon), summing to 64 s.", "r²SCAN single point, 9 runs: from 7 s (13 atoms, 160 k-points, spin-polarised, light settings) to 2.7 min (26 atoms, 96 k-points, spin-polarised, light settings) on 16 vCPUs, summing to 5.0 min.", "r²SCAN relaxation (13 atoms, 160 k-points, 6 steps): 9 s on 16 vCPUs (AMD EPYC).", "r²SCAN single point with band energies (13 atoms, 180 k-points, bands at 160 k-points): 12 s on 16 vCPUs (AMD EPYC).", "r²SCAN single point with density of states (13 atoms, 81 k-points, 648-point k-mesh for the density of states): 10 s on 16 vCPUs (AMD EPYC).", "r²SCAN+SOC single point with density of states (13 atoms, 81 k-points, 648-point k-mesh for the density of states): 37 s on 16 vCPUs (AMD EPYC).", "Together these used 1.7 vCPU-hours."]}}